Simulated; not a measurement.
{"formula": "C18H20MnN4O8", "space_group": "P-1", "property": "relaxed structure and formation energy", "method": {"name": "r²SCAN+rVV10", "program": "dft", "known_error": "On molecular and organic crystals with hydrogen in our tests, none with a Hubbard U, it put 14 formation energies 0.1 eV per atom below their measured enthalpies, and made volumes 5% too small, on average. Its competing phases and elements may have used one too. Put on one zero, their energies agreed within 0.13 meV per atom in nine of ten, but about one magnetic run in fifty ended in another state."}, "notes": ["The hull is built from a list of measured and predicted phases of these elements, in the same method. Most of those were relaxed by a learned potential and then loosely by DFT, which in a few left the potential's cell as it was.", "In our tests the cohesive energies of 22 transition metals missed by 0.4 eV per atom on average, and a compound carries its elements' errors in proportion.", "The formation energy leaves out zero-point energy, which matters with so much hydrogen.", "An organic compound can lie far above the hull and still keep, since its bonds change only over high barriers.", "The groups are judged by their atoms' distances, and leave out bonds to metals.", "A label such as N1 counts that element's sites, in the structure's order.", "The formation energy is relative to N₂ molecules, H₂ molecules, antiferromagnetic δ-Mn (lower in r²SCAN+rVV10 than its usual form), graphite and O₂ molecules.", "Our list of phases has no other structure of this formula, so none was compared.", "Without a U, the gap in r²SCAN+rVV10 of a compound with moments on an open d shell can be several times too narrow.", "r²SCAN+rVV10 can choose the wrong magnetic order, or give one to a crystal that really has none."], "caution": "Some of these results are doubtful; see the notes after them.", "values": {"formation_energy_eV_per_atom": -0.416, "energy_above_hull_meV_per_atom": 185, "cohesive_energy_eV_per_atom": 4.94, "band_gap_eV": 0.7, "gap_is_direct": false, "least_direct_gap_eV": 0.74, "density_g_per_cm3": 1.7, "volume_Å3_per_atom": 9.11, "magnetic_order": "ferromagnetic", "kind_of_order_is_decided_in_this_method": false, "net_moment_μB_per_formula_unit": 5.0, "covalent_groups_of_non_metals_per_formula_unit": {"CNO": 2, "C16H16N2O4": 1, "H2O": 2}, "dimensions_of_bonding": 1, "is_polar": false, "nearest_neighbours_Å": {"H–O": 0.98, "H–C": 1.08, "C–O": 1.2, "N–C": 1.2, "C–C": 1.38, "Mn–O": 2.13}, "neighbours": {"N1": "1 C at 1.20 Å and 1 Mn at 2.20 Å (C–N–Mn 125°)", "N2": "3 C (2 at 1.35 and 1 at 1.47 Å)", "H1, H2, H3, H4, H6, H7, H9 and H10": "1 C at 1.08 to 1.10 Å", "H5": "1 O at 0.98 Å, facing 1 O at 1.78 Å (O–H···O 149°)", "H8": "1 O at 0.98 Å, facing 1 N at 1.79 Å (O–H···N 169°)", "Mn": "4 O (2 at 2.13 and 2 at 2.18 Å) and 2 N at 2.20 Å [MnO₄N₂ octahedron]", "C1": "2 H at 1.09 Å (110° apart), 1 N at 1.47 Å and 1 C at 1.52 Å (N–C–C 113°)", "C2": "2 H at 1.09 and 1.10 Å (108° apart) and 2 C at 1.52 and 1.53 Å (C–C–C 109°)", "C3": "2 O at 1.25 and 1.27 Å (128° apart) and 1 C at 1.51 Å", "C4": "1 N at 1.20 Å and 1 O at 1.20 Å (N–C–O 179°)", "C5 and C8": "1 H at 1.08 to 1.09 Å, 1 N at 1.35 Å and 1 C at 1.38 Å (N–C–C 120°)", "C6": "3 C (1 at 1.39, 1 at 1.40 and 1 at 1.51 Å)", "C7 and C9": "1 H at 1.08 to 1.09 Å and 2 C at 1.38 to 1.40 Å (C–C–C 119 to 120°)", "O1 and O3": "1 C at 1.20 to 1.25 Å", "O2": "1 C at 1.27 Å and 1 Mn at 2.13 Å (C–O–Mn 129°)", "O4": "2 H at 0.98 Å (110° apart) and 1 Mn at 2.18 Å"}, "lowest_mixture_of_other_formulas": [{"formula": "(NH4)2CO3·H2O", "space_group": "Pnma", "share_of_atoms": 0.333, "formation_energy_eV_per_atom": -0.855, "structure_is_from": "OQMD"}, {"formula": "C", "share_of_atoms": 0.328}, {"formula": "NH3·H2O", "space_group": "Pbca", "share_of_atoms": 0.206, "formation_energy_eV_per_atom": -0.675}, {"formula": "MnO(OH)", "space_group": "P2_1/c", "share_of_atoms": 0.078, "formation_energy_eV_per_atom": -1.754, "structure_is_from": "the Materials Project"}, {"formula": "NH4CH2O2N", "space_group": "Ibam", "share_of_atoms": 0.054, "formation_energy_eV_per_atom": -0.731, "structure_is_from": "the Materials Project"}], "energy_above_that_mixture_meV_per_atom": 185}, "structure": {"cell": {"a": 5.222, "b": 9.667, "c": 10.227, "alpha": 68.86, "beta": 75.5, "gamma": 80.28}, "sites": [["N", "2i", 0.2558, 0.7899, 0.0501], ["N", "2i", 0.2693, 0.688, 0.6907], ["H", "2i", 0.0507, 0.2663, 0.1595], ["H", "2i", 0.0948, 0.4008, 0.2322], ["H", "2i", 0.1928, 0.4109, 0.913], ["H", "2i", 0.1662, 0.5816, 0.5708], ["H", "2i", 0.2492, 0.0282, 0.1772], ["H", "2i", 0.2422, 0.0899, 0.4009], ["H", "2i", 0.2808, 0.5464, 0.9695], ["H", "2i", 0.439, 0.1237, 0.0326], ["H", "2i", 0.3859, 0.797, 0.8039], ["H", "2i", 0.5141, 0.6932, 0.3554], ["Mn", "1a", 0, 0, 0], ["C", "2i", 0.0423, 0.637, 0.8096], ["C", "2i", 0.1208, 0.5134, 0.9382], ["C", "2i", 0.1489, 0.1052, 0.67], ["C", "2i", 0.232, 0.6924, 0.1635], ["C", "2i", 0.3046, 0.6535, 0.5706], ["C", "2i", 0.3381, 0.19, 0.5385], ["C", "2i", 0.3682, 0.1631, 0.41], ["C", "2i", 0.4308, 0.7761, 0.7028], ["C", "2i", 0.499, 0.7146, 0.4538], ["O", "2i", 0.0541, 0.9326, 0.3469], ["O", "2i", 0.2242, 0.0757, 0.7864], ["O", "2i", 0.2073, 0.5936, 0.2771], ["O", "2i", 0.2569, 0.0953, 0.078]], "relaxed_in": "r²SCAN+rVV10", "before_relaxation": {"source": "a measured one from the Crystallography Open Database", "space_group": "P-1", "cell": {"a": 5.453, "b": 9.807, "c": 10.363, "alpha": 66.81, "beta": 77.47, "gamma": 83.68}, "sites": [["N", "2i", 0.2421, 0.7941, 0.052], ["N", "2i", 0.2701, 0.6959, 0.6921], ["H", "2i", 0.0146, 0.2722, 0.1604], ["H", "2i", 0.0802, 0.3832, 0.2222], ["H", "2i", 0.1643, 0.4304, 0.9154], ["H", "2i", 0.1789, 0.5972, 0.576], ["H", "2i", 0.248, 0.04, 0.1635], ["H", "2i", 0.2489, 0.103, 0.4071], ["H", "2i", 0.2551, 0.5413, 0.97], ["H", "2i", 0.407, 0.118, 0.037], ["H", "2i", 0.4245, 0.8011, 0.7813], ["H", "2i", 0.4934, 0.6968, 0.3805], ["Mn", "1a", 0, 0, 0], ["C", "2i", 0.051, 0.6456, 0.8113], ["C", "2i", 0.1154, 0.5168, 0.9397], ["C", "2i", 0.1569, 0.1073, 0.6692], ["C", "2i", 0.2399, 0.6907, 0.158], ["C", "2i", 0.2919, 0.6611, 0.577], ["C", "2i", 0.3494, 0.1877, 0.5366], ["C", "2i", 0.3674, 0.1604, 0.4133], ["C", "2i", 0.4392, 0.7814, 0.6992], ["C", "2i", 0.4804, 0.7196, 0.4608], ["O", "2i", 0.0342, 0.9345, 0.3491], ["O", "2i", 0.2178, 0.0874, 0.7851], ["O", "2i", 0.2401, 0.5826, 0.2663], ["O", "2i", 0.2617, 0.096, 0.077]]}}, "measured": ["Measured at an unlisted temperature: a = 5.453 Å, b = 9.807 Å, c = 10.363 Å, α = 66.81°, β = 77.47° and γ = 83.68° (Wang et al., Dalton transactions, 2013; COD 7022505). The relaxed volume is 6.6% smaller. In the measured cell, the relaxed fractional coordinates put every atom within 0.28 Å of its measured place. One C atom's nearest N in the measured crystal lies at 1.16 Å, and in the relaxed one those two lie 1.19 Å apart. Either the calculation or the measurement may be at fault, since published coordinates are often much less sure than the cell."], "notes_on_the_results": {"notes": ["DFT reaches this structure both by itself and after a learned potential has taken the relaxation's first steps. No distortion of lower symmetry was looked for, except any that an order of spins or orbitals brings, so the crystal may be unstable against one.", "Another state ties with parallel spins, which are shown by convention.", "The lowest orders that were compared lie within 1 meV per magnetic atom of each other, so in this method the crystal would order only below about 10 K, if at all, unless other pairs of spins couple more strongly.", "Its volume ends 7% smaller than in the measured structure from which it began. The calculation leaves out thermal and zero-point expansion.", "The strongest bonds, judged by their lengths, form chains, and the shortest contact between those is N–H at 1.79 Å. Between atoms other than H it is N–O at 2.77 Å.", "The magnetic order is undecided, since the lowest states are too close to rank with confidence.", "The band gap runs from the top of the valence bands at the zone-boundary point k = (0, 0.5, 0) in the majority spin to the bottom of the conduction bands at the zone-boundary point k = (0.5, 0.5, 0) in the other. The least direct gap within one spin lies at a point near k = (0.33, 0.5, 0.17). Here k is in the reciprocal axes of the conventional cell."]}, "run_times": {"relaxation_and_ground_state": ["The learned potential PET-OMat, first guess at the structure, which DFT may not use (51 atoms): 26 s on 4 vCPUs (Intel Xeon).", "r²SCAN+rVV10 single point, 22 runs (spin-polarised): from 14 s (51 atoms, 24 k-points) to 39 s (102 atoms, 36 k-points, light settings) on 16 vCPUs (AMD EPYC), summing to 8.7 min.", "r²SCAN+rVV10 relaxation, 8 runs (spin-polarised): from 15 s (51 atoms, 24 k-points, 2 steps) to 2.2 min (102 atoms, 24 k-points, 18 steps) on 16 vCPUs (AMD EPYC), summing to 7.9 min.", "r²SCAN+rVV10 single point with band energies, 2 runs (51 atoms, 96 k-points, spin-polarised): 42 s (bands at 30 k-points) and 73 s (bands at 149 k-points) on 16 vCPUs (AMD EPYC).", "Together these used 5.0 vCPU-hours."]}}